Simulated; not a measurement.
{"formula": "ScNiRhGa", "space_group": "F-43m", "property": "magnetic moments under pressure", "method": {"name": "r²SCAN, from cells of slightly less and more volume with the shape and atoms relaxed, at 0 K", "program": "dft", "known_error": "In our tests of r²SCAN on three strongly magnetic metals, the net moment's fall with pressure was within 12% of the measured one in two of them, but three times too small in YFe₂, and in 29 crystals whose d ln m/d ln V was 1 or more, another meta-GGA found no magnetic order in half, and typically differed by a factor of two in the rest."}, "caution": "Some of these results are doubtful; see the notes after them.", "structure": {"cell": {"a": 6.114}, "sites": [["Sc", "4a", 0, 0, 0], ["Ni", "4c", 0.25, 0.25, 0.25], ["Rh", "4d", 0.75, 0.75, 0.75], ["Ga", "4b", 0.5, 0.5, 0.5]], "relaxed_in": "r²SCAN", "starting_structure": "a calculated one from the Open Quantum Materials Database"}, "values": {"log_moment_slope_with_log_volume": 5.68, "hydrostatic_bulk_modulus_GPa": 155}, "ground_state": {"method": "r²SCAN", "program": "dft", "energy_above_hull_meV_per_atom": 72, "magnetic_order": "ferromagnetic", "kind_of_order_is_decided_in_this_method": false}, "notes_on_the_results": {"notes": ["With 2% less and more volume (steps of 0.02 in ln V), and the shape and atoms relaxed, in the same magnetic order, the pressure changes by +3.22 and −2.96 GPa, which is a bulk modulus of 155 GPa.", "The integral of the spin density's size, which is 0.19 μB per atom, changes by −12.72% when squeezed and by +10.00% when stretched, so d ln m/d ln V is 5.68. The net moment changes by −0.078 and +0.058 μB per formula unit.", "Its elastic constants didn't settle whether the structure is mechanically stable, and these results are for it with its symmetry kept.", "The remaining notes are on the crystal's structure and ground state.", "The magnetic order is undecided, since the lowest states are too close to rank with confidence. DFT often gives a metal weak moments that the real one lacks, so this one's may not be real."]}, "run_times": {"this_property": ["r²SCAN relaxation in a fixed cell, 3 runs (4 atoms, 15×15×15 k-mesh, spin-polarised, 1 step): 9 to 13 s each on 16 vCPUs (Intel Xeon), summing to 34 s."]}}